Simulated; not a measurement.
{"formula": "Ba2Ca2Bi3", "space_group": "C2/m", "property": "orbital make-up of the electronic states", "method": {"name": "r²SCAN+rVV10, with Löwdin's projections of the states", "program": "our DFT code", "known_error": "In our tests on 61 crystals, our DFT code and VASP agreed within 0.05 eV on a centre and 1 point on a share nine times in ten, but another choice of orbitals often changes a share by 10 to 60% of itself, and typically moves a centre by 0.1 eV, or by 0.3 for an early metal's d and 0.7 for a metal's p."}, "notes": ["Our DFT code projects the states on free atoms' orbitals, made orthogonal by Löwdin's method, and our own script averages over energy, so counts and shares are approximate.", "A shell's centre is the mean energy of the middle 80% of its filled states, over all its element's atoms, and its marks are the means around their 10% and 90% points. Its count includes its share of the bonds, so a formally empty shell has one too.", "Energies are from the valence-band top, and states are counted down to −17 eV. A shell may have gaps between its marks, so its centre is a mean and needn't be a level. Weight in a distant band can pull a mark far out, and the centre too.", "The shares of the highest filled and the lowest empty state are means over any states that are degenerate with them. Those within 0.3 eV can differ, since a flatter band nearby can outweigh that state.", "The rest of the states lies in shells that aren't named, such as most elements' outer s, or in no orbital, as between the atoms. Most metals' empty p shells aren't projected on, so their neighbours' counts and shares take in part of that weight.", "The empty d shells of Ba and Ca are projected on for the shares, and not for the counts.", "The d shells of Ba and Ca are wide enough to take in part of the neighbours' states, so their weight in the filled states can be too high.", "These states are calculated without spin–orbit coupling, which would split Ba 5p and Bi 6p, and could mix or swap the make-up of the band edges.", "The remaining notes are on the crystal's structure and ground state.", "The ground state's two gaps alone don't show whether spin–orbit coupling has inverted the bands.", "Without spin–orbit coupling, the gap in r²SCAN+rVV10 of a compound of Pb, Bi or Po can be far wider than the real one, as it is in PbTe and Bi₂Te₃.", "With spin–orbit coupling a gap in r²SCAN+rVV10 is usually too narrow, unless the bands are inverted, so it needn't be nearer the real one than the gap without."], "values": {"filled_shells": {"Ba 5p": {"electrons_per_atom": 6.0, "centre_eV": -13.65, "lower_mark_eV": -13.8, "upper_mark_eV": -13.5}, "Bi 6s": {"electrons_per_atom": 1.8, "centre_eV": -9.8, "lower_mark_eV": -10.7, "upper_mark_eV": -9.3}, "Bi 6p": {"electrons_per_atom": 4.8, "centre_eV": -1.24, "lower_mark_eV": -2.3, "upper_mark_eV": -0.5}}, "shares_within_0.3_eV_of_the_valence_band_top_percent": {"Bi 6p": 72, "Ba 5d": 15, "Ca 3d": 9, "the rest": 3}, "shares_within_0.3_eV_of_the_conduction_band_bottom_percent": {"Ba 5d": 34, "Bi 6p": 33, "Ca 3d": 18, "Bi 6s": 5, "the rest": 10}, "shares_of_the_highest_filled_state_percent": {"Bi 6p": 74, "Ca 3d": 12, "Ba 5d": 11, "the rest": 2}, "shares_of_the_lowest_empty_state_percent": {"Ba 5d": 34, "Bi 6p": 29, "Ca 3d": 16, "Bi 6s": 7, "the rest": 14}}, "structure": {"cell": {"a": 18.502, "b": 5.262, "c": 14.513, "beta": 127.23}, "sites": [["Ba", "4i", 0.1109, 0, 0.4626], ["Ba", "4i", 0.2302, 0, 0.8236], ["Ca", "4i", 0.0917, 0, 0.1641], ["Ca", "4i", 0.4439, 0, 0.1743], ["Bi", "4i", 0.1312, 0, 0.9784], ["Bi", "4i", 0.3464, 0, 0.6847], ["Bi", "4i", 0.4141, 0, 0.3756]], "relaxed_in": "r²SCAN+rVV10", "starting_structure": "a calculated one from the Alexandria database"}, "ground_state": {"method": "r²SCAN+rVV10", "program": "our DFT code", "energy_above_hull_meV_per_atom": 45, "magnetic_order": "none"}, "notes_on_the_results": {"notes": ["The highest energy at which Ba 5p holds most of the states is −13.49 eV, and the next band begins 2.65 eV above that."]}, "run_times": {"this_property": ["Our DFT code, r²SCAN+rVV10 single point with density of states, 2 runs (14 atoms, 6×6×6 k-mesh, 11×11×11 k-mesh for the density of states): 2.8 to 3.2 min each on 16 vCPUs (AMD EPYC).", "Of these, the runs added for the analysis of the shells (methods run: r²SCAN+rVV10) used 44 vCPU-minutes.", "Of these, the runs added for the analysis of the band edges (methods run: r²SCAN+rVV10) used 51 vCPU-minutes.", "A calculation may also rest on runs that weren't added for it."]}}